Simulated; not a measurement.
{"formula": "BN", "space_group": "P6_3/mmc", "property": "a dopant's or impurity's charge states, levels and formation energy", "of": {"defect": "interstitial Na"}, "series": ["Guests between the atoms in BN (P6_3/mmc)", "Na between the atoms in different crystals"], "results": {"r²SCAN+rVV10": {"method": {"name": "r²SCAN+rVV10 supercell at one k-point, searched from several starting structures in PBEsol, corrected for its size, and set against HSE06's band edges, with the energies of the states that are stable or nearly so from a larger supercell of 200 atoms", "program": "VASP 6.6.1 for the supercells and the alignment of the band edges, and our DFT code for the host's permittivities, gap in HSE06 and competing phases, with our own scripts for the search, the relaxations and the size correction", "known_error": "As it's run here, against 10 measured levels of interstitials (all in Si or Ge), this method was 0.08 eV off on average, or 7% of the gap (18% at worst), where guessing mid-gap is 27% off. Any that it didn't find in the gap (2) count as at its edge. That passed our mark. The tests of the method as it's run here weren't blind: the calculation, and our rules for which values count, were refined after results on those cases had been seen, though nothing was fitted to them. Formation energies were checked only for 8 interstitial 3d metals in Si, and were 0.43 eV (16%) from measured ones on average, and mostly too low.", "formation_energies": "They are VASP's, all raised by 0.05 eV, which is our DFT code's difference from it on single points at a charge of +1, each with its own elements. That is because VASP's PAW files here are lighter."}, "values": {"host_band_gap_in_HSE06_eV": 5.51, "stable_charges": [1, 0], "further_charges_may_be_stable": true, "transition_levels": [{"charges": "+1/0", "above_valence_band_eV": null, "below_conduction_band_eV": null}], "formation_energy_with_fermi_level_at_valence_band_top_eV": {"+1": -1.99, "0": null}, "formation_energy_with_fermi_level_in_mid_gap_eV": 0.77, "growth_for_these_energies": {"favours_the_defect": "most", "chemical_potentials_from_elements_at_0_K_eV": {"Na": 0.0}, "in_equilibrium_with": ["elemental Na"]}, "unpaired_electrons": {"+1": 0, "0": 1}}, "bader_charges": {"method": "Bader's partition of r²SCAN+rVV10's density in our DFT code, on VASP's structures and spins, in units of e. They are usually much smaller than formal charges.", "by_the_cell's_charge": {"+1": {"guest": 0.85, "nearest_neighbours": [{"element": "B", "count": 6, "mean_charge": 2.29, "in_the_perfect_crystal": 2.31}, {"element": "N", "count": 6, "mean_charge": -2.31, "in_the_perfect_crystal": -2.31}]}}}, "second_code": {"method": "Our DFT code repeated the stable states in r²SCAN+rVV10 as single points on VASP's structures and spins, with its own PAW files and its own energies of the elements. It then searched each for a lower electronic state, with the spin free and the atoms held. The structures, the band edges, any change in a larger supercell and any hydrogen-like estimate are taken from the first calculation, so those aren't checked. For a localised carrier only the closed shell at its structure was repeated, since its energy is taken from that.", "formation_energy_from_the_elements_in_mid_gap": {"VASP_eV": 0.72, "dft_eV": 0.77, "difference_as_percent": 7.5}, "search_by_charge": {"+1": "It found no state more than 0.05 eV lower."}}}, "HSE06": {"method": {"name": "HSE06 supercell at one k-point, with the atoms relaxed from where r²SCAN+rVV10 left them after a search in PBEsol, and corrected for its size, with r²SCAN+rVV10's changes of energy in a larger supercell of 200 atoms", "program": "Our DFT code, after the semilocal runs in VASP 6.6.1, with our own scripts for the search, the relaxations and the size correction", "known_error": "As it's run here, against 9 measured levels of interstitials (all in Si or Ge), this method was 0.13 eV off on average, or 12% of the gap (28% at worst), where guessing mid-gap is 26% off. Any that it didn't find in the gap (2) count as at its edge. That missed our pass mark, since it lacked over a fifth of the levels. It gave no value for 1 more. The tests of the method as it's run here weren't blind: the calculation, and our rules for which values count, were refined after results on those cases had been seen, though nothing was fitted to them."}, "values": {"host_band_gap_eV": 5.51, "stable_charges": [1, 0], "further_charges_may_be_stable": true, "transition_levels": [{"charges": "+1/0", "above_valence_band_eV": 5.26, "below_conduction_band_eV": 0.25}], "capture_of_a_carrier": {"charge_before": 0, "captures": "hole", "zero_phonon_line_eV": 5.26, "relaxation_energy_eV": 0.76, "mean_phonon_energy_meV": 102, "huang_rhys_factor": 7.4, "classical_barrier_to_nonradiative_capture_eV": 6.69, "emission_peak_if_radiative_eV": 4.5, "emission_width_at_300_K_eV": 0.67}}, "second_code": {"method": "For a random sample, VASP repeated this study in HSE06 with its own PAW files, from the same structures of r²SCAN's, which it relaxed. It shares the host's gap, the step from the supercell's k-point to the valence-band top, the permittivity and r²SCAN's changes in a larger supercell. It tried only the spins that r²SCAN had, and made no search for a lower state.", "levels_above_valence_band": {"(+1/0)": {"dft_eV": 5.26, "VASP_eV": 5.24, "difference_as_percent_of_the_gap": -0.3}}, "formation_energy_from_the_elements_in_mid_gap": {"dft_eV": 1.14, "VASP_eV": 1.13, "difference_as_percent": -1.2}}}, "DD-RSH-CAM": {"method": {"name": "DD-RSH-CAM supercell at one k-point, with the atoms relaxed from where r²SCAN+rVV10 left them after a search in PBEsol, and corrected for its size, with r²SCAN+rVV10's changes of energy in a larger supercell of 200 atoms", "program": "Our DFT code, after the semilocal runs in VASP 6.6.1, with our own scripts for the search, the relaxations and the size correction", "known_error": "As it's run here, against 9 measured levels of interstitials (all in Si or Ge), this method was 0.23 eV off on average, or 20% of the gap (54% at worst), and mostly too high, where guessing mid-gap is 26% off. Any that it didn't find in the gap (2) count as at its edge. That missed our pass mark, since it lacked over a fifth of the levels. It gave no value for 1 more. The tests of the method as it's run here weren't blind: the calculation, and our rules for which values count, were refined after results on those cases had been seen, though nothing was fitted to them."}, "values": {"host_band_gap_eV": 6.73, "stable_charges": [1, 0], "further_charges_may_be_stable": true, "transition_levels": [{"charges": "+1/0", "above_valence_band_eV": 6.08, "below_conduction_band_eV": 0.65}], "capture_of_a_carrier": {"charge_before": 0, "captures": "hole", "zero_phonon_line_eV": 6.08, "relaxation_energy_eV": 0.92, "mean_phonon_energy_meV": 104, "huang_rhys_factor": 8.8, "classical_barrier_to_nonradiative_capture_eV": 7.25, "emission_peak_if_radiative_eV": 5.16, "emission_width_at_300_K_eV": 0.74}}, "second_code": {"method": "For a random sample, VASP repeated this study in DD-RSH-CAM with its own PAW files, from the same structures of r²SCAN's, which it relaxed. It shares the host's gap, the step from the supercell's k-point to the valence-band top, the permittivity and r²SCAN's changes in a larger supercell. It tried only the spins that r²SCAN had, and made no search for a lower state.", "levels_above_valence_band": {"(+1/0)": {"dft_eV": 6.08, "VASP_eV": 6.03, "difference_as_percent_of_the_gap": -0.7}}}}}, "agreement": "The functionals r²SCAN+rVV10, HSE06 and DD-RSH-CAM agree that this defect can turn positive (a donor level), and that it is stable at a charge of +1 and 0. A level counts here however deep it is, and needn't dope the crystal. Further charges may be stable in each. The one level that can be compared is (+1/0): HSE06 and DD-RSH-CAM put it 95% and 90% of the way up their gaps, and differ by 5% of the gap. Levels that aren't settled in r²SCAN+rVV10 are left out of this comparison, and may differ more. These results aren't independent: the hybrids start from r²SCAN+rVV10's structures and spins, or from each other's, and try no other charge, and r²SCAN+rVV10 takes HSE06's band edges.", "formation_energy_from_the_elements_in_mid_gap": {"about": "The guest comes from its element at 0 K, and any atom that it replaces returns to its own, so no compound limits their chemical potentials. The Fermi level is in the middle of HSE06's gap, and each method has its own lowest charge there. The elements have r²SCAN's structures and magnetic orders in each method, but for weak moments and moves worth under 0.05 eV, and any change that r²SCAN found in a larger supercell is added in each. Unless it's noted otherwise, the r²SCAN and rev-vdW-DF2 values are VASP's, shifted by our DFT code's difference from it on single points in r²SCAN. The HSE06 value comes from the same code and supercells as its levels, with no dispersion forces. The rev-vdW-DF2 value comes from single points in VASP on r²SCAN's structures and spins, at each charge within 0.5 eV of the lowest in r²SCAN. HSE06's and rev-vdW-DF2's formation energies haven't been checked against measurements.", "r²SCAN+rVV10": {"program": "VASP, shifted towards our DFT code", "charge": 1, "energy_eV": 0.77}, "HSE06": {"program": "our DFT code", "charge": 1, "energy_eV": 1.14, "by_charge_with_fermi_level_at_valence_band_top_eV": {"+1": -1.62, "0": 3.64}}, "rev-vdW-DF2": {"program": "VASP, shifted towards our DFT code", "charge": 1, "energy_eV": 0.97}, "agreement": {"on_the_sign": "they agree", "spread_eV": 0.37, "spread_as_percent_of_the_mean_size": 39}}, "explaining_quantities": {"about": "These are for the first supercell, and the charges that came out stable, except those whose energy is only an estimate. Each functional relaxes from the last one's structure, and stops once it's predicted to gain under 8 meV more (16 in r²SCAN, after its first step), so distances may be a few hundredths of an Å off its own minimum, or still the last one's. One k-point can split bonds that should be equal, by as much as 6% for a soft centre in a narrow gap, and so a splitting of that size doesn't show a real distortion. A guest's move off its site may be false too. Orbitals are Kohn–Sham ones at the supercell's one k-point, which misses the band edges, and count from that functional's own valence-band top with no correction for the cell's charge, so they aren't transition levels. The nearest atoms needn't all be bonded.", "host_band_edges_on_r²SCAN+rVV10's_structure_with_the_mean_potentials_aligned": {"r²SCAN+rVV10": {"valence_band_top_eV": 0.0, "conduction_band_bottom_eV": 4.76}, "HSE06": {"valence_band_top_eV": -0.55, "conduction_band_bottom_eV": 4.96}}, "host_static_permittivity_in_r²SCAN_principal_values": [3.2, 6.3, 6.3], "r²SCAN+rVV10": {"moments_and_shares": "within VASP's atomic spheres", "by_charge": {"+1": {"no_atom_moved_in_this_functional": true, "nearest_atoms_Å": {"N": [2.41, 2.41, 2.41, 2.41, 2.42, 2.42], "B": [2.46, 2.46, 2.47, 2.47, 2.47, 2.47]}, "largest_move_of_a_host_atom_Å": 0.36, "the_cell's_moment_μB": 0, "highest_filled_orbital": {"eV": -0.13, "percent_on_the_guest": 0}, "lowest_empty_orbital": {"eV": 4.85, "percent_on_the_guest": 0}}, "0": {"is_settled": false, "nearest_atoms_Å": {"N": [2.3, 2.3, 2.33, 2.53, 2.54, 2.55], "B": [2.44, 2.45, 2.45, 2.49, 2.5, 2.66]}, "largest_move_of_a_host_atom_Å": 0.59, "percent_of_the_trapped_carrier_on_the_guest": 1}}}, "HSE06": {"moments_and_shares": "Hirshfeld's and Voronoi's, in our DFT code", "by_charge": {"+1": {"nearest_atoms_Å": {"N": [2.4, 2.4, 2.4, 2.4, 2.41, 2.41], "B": [2.45, 2.45, 2.45, 2.45, 2.45, 2.46]}, "largest_move_of_a_host_atom_Å": 0.34, "the_cell's_moment_μB": 0, "highest_filled_orbital": {"eV": -0.12, "percent_on_the_guest": 0}, "lowest_empty_orbital": {"eV": 5.63, "percent_on_the_guest": 2}}, "0": {"nearest_atoms_Å": {"N": [2.29, 2.29, 2.31, 2.53, 2.54, 2.55], "B": [2.4, 2.43, 2.43, 2.49, 2.49, 2.65]}, "largest_move_of_a_host_atom_Å": 0.56, "the_cell's_moment_μB": 1, "moment_on_the_guest_μB": 0.02, "highest_filled_orbital": {"eV": 4.83, "percent_on_the_guest": 2}, "lowest_empty_orbital": {"eV": 5.69, "percent_on_the_guest": 2}}}}, "DD-RSH-CAM": {"moments_and_shares": "Hirshfeld's and Voronoi's, in our DFT code", "by_charge": {"+1": {"nearest_atoms_Å": {"N": [2.36, 2.37, 2.37, 2.37, 2.37, 2.37], "B": [2.43, 2.43, 2.43, 2.43, 2.43, 2.43]}, "largest_move_of_a_host_atom_Å": 0.31, "the_cell's_moment_μB": 0, "highest_filled_orbital": {"eV": -0.13, "percent_on_the_guest": 0}, "lowest_empty_orbital": {"eV": 6.87, "percent_on_the_guest": 2}}, "0": {"nearest_atoms_Å": {"N": [2.26, 2.26, 2.28, 2.52, 2.52, 2.53], "B": [2.39, 2.41, 2.41, 2.47, 2.48, 2.64]}, "largest_move_of_a_host_atom_Å": 0.55, "the_cell's_moment_μB": 1, "moment_on_the_guest_μB": 0.02, "highest_filled_orbital": {"eV": 5.06, "percent_on_the_guest": 2}, "lowest_empty_orbital": {"eV": 6.92, "percent_on_the_guest": 2}}}}}, "structure": {"host": {"relaxed_in": "r²SCAN+rVV10", "relaxed_by": "our DFT code", "cell": {"a": 2.501, "c": 6.529}, "sites": [["B", "2c", "1/3", "2/3", 0.25], ["N", "2d", "1/3", "2/3", 0.75]], "starting_structure": "a measured one from the Crystallography Open Database"}, "defect_in_r²SCAN+rVV10": {"supercell_vectors_Å": [[3.751, -6.497, 6.529], [-7.502, 0.0, 6.529], [-5.001, -8.662, 0.0]], "the_16_nearest_atoms_from_the_guest_by_charge_Å": {"+1": [["N", -1.24, 0.72, 1.94], ["N", 0.01, -1.44, 1.93], ["N", 0.01, 1.45, -1.93], ["N", -1.24, -0.72, -1.94], ["N", 1.26, -0.72, -1.93], ["N", 1.27, 0.72, 1.94], ["B", -1.26, -0.73, 1.98], ["B", -1.26, 0.74, -1.98], ["B", 1.28, 0.73, -1.98], ["B", 1.28, -0.73, 1.98], ["B", 0.01, 1.47, 1.99], ["B", 0.01, -1.46, -1.99], ["B", -2.49, 1.45, 1.78], ["B", 0.01, -2.89, 1.79], ["B", 0.01, 2.9, -1.79], ["B", 2.52, -1.45, -1.77]], "0, not settled": [["N", 0.3, -1.27, 1.89], ["N", -0.97, 0.93, 1.87], ["N", -0.97, -0.53, -2.05], ["B", -1.01, -0.55, 2.15], ["B", 0.28, -1.27, -2.07], ["B", -0.99, 0.93, -2.04], ["B", 1.55, -0.55, 1.87], ["B", 0.27, 1.66, 1.85], ["N", 1.53, -0.53, -1.95], ["N", 0.28, 1.63, -1.93], ["N", 1.53, 0.91, 1.82], ["B", 1.54, 0.92, -1.95], ["N", -2.23, -1.26, 1.65], ["B", -2.23, -1.26, -1.9], ["B", 0.29, -2.69, 1.7], ["B", -2.21, 1.64, 1.69]]}}}, "notes": {"on all the methods": ["Charges from +1 to −1 were calculated, in a supercell of 96 atoms whose images lie 9.9 Å apart. There, at one mean-value k-point, away from Γ, VASP relaxed eight defect structures with PBEsol, and then, with r²SCAN+rVV10, the best at each charge that the defect held. A relaxation stops, often at its first step in the second functional, once it is predicted to gain under 4 meV more in the first or 8 meV in the second (16 after its first step), and that gain is counted. One that runs out of steps may have up to 50 meV left. The size correction (after Kumagai and Oba) uses a static permittivity of 3.2 to 6.3 by axis. Of the structures in PBEsol, 4 began from random places, at a charge of +1. Where PBEsol left other forms near the best there, the lowest few were relaxed in r²SCAN+rVV10 too. That stage found no clearly lower state that is counted.", "Each layer's mean position in its plane was held, since in a supercell one defect can make whole layers slide, as it couldn't in a large crystal.", "Only its likeliest places and some random ones were calculated, so a lower one may have been missed.", "A guest that takes a host atom's site, and leaves that atom between the others, can count as this defect too, but the search often misses such forms. The values aren't compared with those of the two as separate defects, which may cost less.", "Only the nearest neighbours are listed, so longer bonds may be left out.", "Every value leaves out spin–orbit coupling, which in r²SCAN+rVV10 hardly changes the host's gap.", "The host was relaxed with its symmetry kept. On a coarser k-mesh that both codes took, VASP's gap with the supercell's PAW files differs from our DFT code's in HSE06 by −0.008 eV (−0.1%), and in DD-RSH-CAM by −0.008 eV (−0.1%).", "DD-RSH-CAM's share of exact exchange comes from the electronic permittivity in r²SCAN, and wasn't made self-consistent. Fitted to the screening in the random-phase approximation on r²SCAN's bands, its inverse range is 1.42 Å⁻¹.", "The search can still miss a lower structure. In 91 settled defects of a random sample, twelve further random starting structures at each charge that they held lowered the least energy at some Fermi level by over 0.1 eV in 11, in r²SCAN's first supercell. The median of those falls was 0.4 eV (17% of the gap), and the largest 1.9 eV. Counting unstable charges too, 27 of 424 states fell by over 0.1 eV. This record's values include no such further random structures.", "To scale any error here, 0.1 eV is 1.8% of this crystal's gap in HSE06. The tests and other runs of ours that the methods' notes cite mostly used earlier builds of the programs."], "on r²SCAN+rVV10": ["Aligned by the mean electrostatic potential, HSE06's valence-band top lies 0.55 eV below r²SCAN+rVV10's, and its conduction-band bottom 0.21 eV above r²SCAN+rVV10's, whose gap is 4.76 eV with the supercell's settings. Unless it is said below, a deep level stays put while those edges move, so its depth changes by that edge's shift.", "With r²SCAN+rVV10, VASP also relaxed the states that are stable or nearly so in a larger supercell, of 200 atoms whose images lie 12.5 Å apart, and corrected them likewise. That changed their energies by −0.05 eV at +1 and 0.00 eV at 0 with the electron trapped. The results include those changes, while the structures and the relaxation that follows a capture are the first cell's. Any other charge takes the change of the nearest one that was repeated without a trapped carrier. Counting from the valence-band top, the first cell alone gave (+1/0) at 4.76 eV. Not all of that is settled.", "It isn't known whether the defect can turn negative.", "At a charge of +1, it has 6 N at 2.41 Å and 6 B at 2.47 Å. At a charge of 0 the defect has the localised electron. 49% of its orbital is on one B. The B's 3 bonds to N, of 1.45 Å, lengthen by 0.06 Å. The B moves 0.26 Å relative to those neighbours.", "The following capture's numbers are only for information, and aren't settled, since the energy of one of its two charges isn't. At a charge of 0 the defect can capture a hole from the valence-band top, which frees 4.81 eV. The atoms then move, by 2.4 amu^½ Å in mass-weighted distance, and give 0.94 eV to phonons, so the emission peaks at 3.87 eV. Of that relaxation, 0.12 eV is the correction for the cell's size, mostly for the ions' polarisation beyond it. The motion and its forces are only those within the cell. By the forces that set off that motion, the phonons' mean energy is 101 meV, and so the Huang–Rhys factor is 9.3. That makes the band 0.73 eV wide at half its height in the cold, and 0.74 eV at 300 K. The two states' parabolas cross 4.0 eV up, which is the classical barrier to capture without light. Any error in HSE06's gap passes into these energies.", "At a charge of 0 the electron is loosely trapped. In our tests such ones came out up to 1.1 eV deeper than in HSE06, so that charge's energy and levels aren't settled.", "These numbers aren't settled, and are only for information. With the Fermi level at the valence-band top, the formation energy came out at 2.82 eV at a charge of 0. A localised carrier's energy is from an orbital of the distorted cell without it, and moves with its band edge from r²SCAN to HSE06. Counted from the valence-band top, the runs put the level (+1/0) at 4.81 eV.", "With the Fermi level less than 1.99 eV above the valence-band top its energy is below zero, so it would form until it had pushed the Fermi level back.", "HSE06 often makes so wide a gap too narrow, by a few tenths of an eV or, in the widest, by over 2 eV, so levels may lie further from one edge or both than is given, and one just inside the true gap may be missed. The edges' error also passes into the formation energies of charged states, and of those with a shallow or localised carrier.", "The chemical potentials rest on energies at 0 K in r²SCAN+rVV10, by our DFT code, of the elements, the host and any competing phases, each relaxed within its symmetry and searched for lower magnetic states in small cells. Those phases were picked from lists of known and predicted crystals by earlier calculations and learned potentials' estimates, so one may have been missed. Unmeasured cells that seem to be only the host with a little of the guest weren't counted."], "on HSE06": ["Our DFT code then relaxed the perfect cell and two of the defect's structures in HSE06, on the same lattice but without dispersion forces. The perfect cell's atoms hardly moved. The valence-band top is the perfect cell's highest level, moved by HSE06's step from its k-point to the true top, and the gap of 5.5 eV is HSE06's by our DFT code.", "At each structure's end our DFT code searched for a lower electronic state, with the net spin free. The atoms were held in that search, so it can miss a state that is lower only once they have moved. For the states that count it found none more than 0.03 eV lower.", "With r²SCAN+rVV10, VASP also relaxed the states that are stable or nearly so in a larger supercell, of 200 atoms whose images lie 12.5 Å apart, and corrected them likewise. That changed their energies by −0.05 eV at +1 and 0.00 eV at 0. HSE06 wasn't run in that cell, and its energies at those charges are given the same changes. Any other charge takes the change of the nearest one that was repeated without a trapped carrier. Where its own electron is spread and not trapped, that state takes the change of the one without it.", "As the Fermi level rises through the gap, the defect's charge goes from +1 to 0. (+1/0) lies 5.26 eV above the valence-band top and 0.25 eV below the conduction-band bottom. No negative state was found to be stable in the gap (but no starting structure put a second electron into the first one's distortion).", "Counting from the valence-band top, the study from r²SCAN+rVV10's energies, in the same gap, has (+1/0) at 4.81 eV. That study's energy at a charge of 0 isn't plain r²SCAN's, whose self-interaction tends to spread a carrier. The trapped electron's energy is taken from its orbital, as calculated in the same structure without that carrier. Not all of that study's levels are settled.", "At a charge of +1, it has 6 N at 2.40 Å and 6 B at 2.45 Å. At a charge of 0, with one unpaired electron and 36% of the atoms' spin on one B, it has 6 N at 2.29 to 2.55 Å and 6 B at 2.40 to 2.65 Å.", "The defect's own relaxation in HSE06 gained 0.01 eV at +1 and 0.02 eV at 0. With self-interaction taken out, the study in r²SCAN traps an electron 0.71 eV from the conduction-band bottom, at a charge of 0. Methods can differ by half an eV or more on such a carrier, even on one structure.", "At a charge of 0 the defect can capture a hole from the valence-band top, which frees 5.26 eV. The atoms then move, by 2.3 amu^½ Å in mass-weighted distance, and give 0.76 eV to phonons, so the emission peaks at 4.50 eV. Of that relaxation, 0.11 eV is the correction for the cell's size, mostly for the ions' polarisation beyond it. The motion and its forces are only those within the cell. By the forces that set off that motion, the phonons' mean energy is 102 meV, and so the Huang–Rhys factor is 7.4. That makes the band 0.66 eV wide at half its height in the cold, and 0.67 eV at 300 K. The two states' parabolas cross 6.7 eV up, which is the classical barrier to capture without light. Any error in HSE06's gap passes into these energies. Stiff modes rule the phonons' mean energy, so the Huang–Rhys factor is a lower bound. This hybrid's light, as it's calculated here, wasn't checked against measurement.", "HSE06 often makes so wide a gap too narrow, by a few tenths of an eV or, in the widest, by over 2 eV, so levels may lie further from one edge or both than is given, and one just inside the true gap may be missed."], "on DD-RSH-CAM": ["Our DFT code then relaxed the perfect cell and two of the defect's structures in DD-RSH-CAM, on the same lattice but without dispersion forces. The perfect cell's atoms hardly moved. The valence-band top is the perfect cell's highest level, moved by DD-RSH-CAM's step from its k-point to the true top, and the gap of 6.7 eV is DD-RSH-CAM's by our DFT code. DD-RSH-CAM's share of exact exchange falls from 100% at short range to 26% at long range, which is the inverse of the crystal's electronic permittivity, and is half way between at 0.3 Å.", "At each structure's end our DFT code searched for a lower electronic state, with the net spin free. The atoms were held in that search, so it can miss a state that is lower only once they have moved. For the states that count it found none more than 0.03 eV lower.", "With r²SCAN+rVV10, VASP also relaxed the states that are stable or nearly so in a larger supercell, of 200 atoms whose images lie 12.5 Å apart, and corrected them likewise. That changed their energies by −0.05 eV at +1 and 0.00 eV at 0. DD-RSH-CAM wasn't run in that cell, and its energies at those charges are given the same changes. Any other charge takes the change of the nearest one that was repeated without a trapped carrier. Where its own electron is spread and not trapped, that state takes the change of the one without it.", "As the Fermi level rises through the gap, the defect's charge goes from +1 to 0. (+1/0) lies 6.08 eV above the valence-band top and 0.65 eV below the conduction-band bottom. No negative state was found to be stable in the gap (but no starting structure put a second electron into the first one's distortion).", "Counting from the valence-band top, the study from r²SCAN+rVV10's energies, in HSE06's gap of 5.5 eV, has (+1/0) at 4.81 eV. That puts (+1/0) 0.71 eV below HSE06's conduction-band bottom. That study's energy at a charge of 0 isn't plain r²SCAN's, whose self-interaction tends to spread a carrier. The trapped electron's energy is taken from its orbital, as calculated in the same structure without that carrier. Not all of that study's levels are settled.", "At a charge of +1, it has 6 N at 2.37 Å and 6 B at 2.43 Å. At a charge of 0, with one unpaired electron and 39% of the atoms' spin on one B, it has 6 N at 2.26 to 2.53 Å and 6 B at 2.39 to 2.64 Å.", "The defect's own relaxation in DD-RSH-CAM gained 0.03 eV at +1 and 0.04 eV at 0. With self-interaction taken out, the study in r²SCAN traps an electron 0.71 eV from the conduction-band bottom, at a charge of 0. Methods can differ by half an eV or more on such a carrier, even on one structure.", "At a charge of 0 the defect can capture a hole from the valence-band top, which frees 6.08 eV. The atoms then move, by 2.3 amu^½ Å in mass-weighted distance, and give 0.92 eV to phonons, so the emission peaks at 5.16 eV. Of that relaxation, 0.11 eV is the correction for the cell's size, mostly for the ions' polarisation beyond it. The motion and its forces are only those within the cell. By the forces that set off that motion, the phonons' mean energy is 104 meV, and so the Huang–Rhys factor is 8.8. That makes the band 0.73 eV wide at half its height in the cold, and 0.74 eV at 300 K. The two states' parabolas cross 7.3 eV up, which is the classical barrier to capture without light. Any error in DD-RSH-CAM's gap passes into these energies. Stiff modes rule the phonons' mean energy, so the Huang–Rhys factor is a lower bound. This hybrid's light, as it's calculated here, wasn't checked against measurement."]}, "run_times": ["HSE06 single point, with a search for lower states, in our DFT code (96 atoms): 127 s on 8 vCPUs (AMD EPYC).", "HSE06 relaxation, with a search for lower states, in our DFT code (96 atoms): 59 s on 8 vCPUs (AMD EPYC).", "HSE06 band edges of the host in our DFT code (4 atoms): 4 s on 16 vCPUs (AMD EPYC).", "HSE06 relaxation, with a search for lower states, in our DFT code, 2 runs (97 atoms): 12 to 21 s each on one H200.", "DD-RSH-CAM single point, with a search for lower states, in our DFT code (96 atoms): 214 s on 8 vCPUs (AMD EPYC).", "DD-RSH-CAM relaxation, with a search for lower states, in our DFT code (96 atoms): 92 s on 8 vCPUs (AMD EPYC).", "DD-RSH-CAM band edges of the host in our DFT code (4 atoms): 5 s on 16 vCPUs (AMD EPYC).", "DD-RSH-CAM relaxation, with a search for lower states, in our DFT code, 2 runs (97 atoms): 18 to 21 s each on one H200.", "HSE06 single point, with a search for lower states, in our DFT code (97 atoms): 14 s on one H200.", "DD-RSH-CAM single point, with a search for lower states, in our DFT code (97 atoms): 9 s on one H200.", "HSE06 single point of a reference in our DFT code (1 atoms): 16 s on 8 vCPUs (AMD EPYC).", "r²SCAN+rVV10 single point, with a search for lower states, in our DFT code, 3 runs (96 to 97 atoms): 36 to 69 s each on 8 vCPUs (AMD EPYC).", "r²SCAN+rVV10 single point of a reference in our DFT code (1 atoms): 4 s on 8 vCPUs (AMD EPYC)."]}